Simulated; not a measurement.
{"formula": "Ca2Ag2Ge", "space_group": "C2/c", "property": "orbital make-up of the electronic states", "method": {"name": "r²SCAN, with Löwdin's projections of the states", "program": "our DFT code", "known_error": "In our tests on 61 crystals, our DFT code and VASP agreed within 0.05 eV on a centre and 1 point on a share nine times in ten, but another choice of orbitals often changes a share by 10 to 60% of itself, and typically moves a centre by 0.1 eV, or by 0.3 for an early metal's d and 0.7 for a metal's p."}, "notes": ["Our DFT code projects the states on free atoms' orbitals, made orthogonal by Löwdin's method, and our own script averages over energy, so counts and shares are approximate.", "A shell's centre is the mean energy of the middle 80% of its filled states, over all its element's atoms, and its marks are the means around their 10% and 90% points. Its count includes its share of the bonds, so a formally empty shell has one too.", "Energies are from the Fermi level, and states are counted down to −12 eV, or −17 for Ge 4s and Ge 4p. A shell may have gaps between its marks, so its centre is a mean and needn't be a level. Weight in a distant band can pull a mark far out, and the centre too.", "Densities of states are of both spins, and are converged to about 5%, except beside narrow peaks and in dips. Those at the Fermi level are averaged over about 0.1 eV, so beside a steep edge they take in its tail.", "The rest of the states lies in shells that aren't named, such as most elements' outer s, or in no orbital, as between the atoms. Most metals' empty p shells aren't projected on, so their neighbours' counts and shares take in part of that weight.", "The empty d shell of Ca is projected on for the shares, and not for the counts.", "The d shell of Ca is wide enough to take in part of the neighbours' states, so its weight at the Fermi level can be too high."], "values": {"filled_shells": {"Ag 4d": {"electrons_per_atom": 9.9, "centre_eV": -5.33, "lower_mark_eV": -5.9, "upper_mark_eV": -4.6}, "Ge 4s": {"electrons_per_atom": 1.7, "centre_eV": -8.37, "lower_mark_eV": -9.2, "upper_mark_eV": -3.5}, "Ge 4p": {"electrons_per_atom": 4.0, "centre_eV": -2.22, "lower_mark_eV": -5.2, "upper_mark_eV": -0.7}}, "states_at_the_fermi_level_per_eV_per_atom": 0.19, "mean_states_per_eV_per_atom_in_ranges_from_the_fermi_level": {"−1.5 to 0 eV": 0.4, "−0.3 to 0 eV": 0.2, "0 to 0.3 eV": 0.31, "0 to 1.5 eV": 0.56}, "shares_at_the_fermi_level_percent": {"Ca 3d": 37, "Ge 4p": 20, "Ag 4d": 4, "Ge 4s": 3, "the rest": 37}, "states_at_the_fermi_level_per_eV_per_atom_of_its_element": {"Ca 3d": 0.18, "Ag 4d": 0.018, "Ge 4s": 0.026, "Ge 4p": 0.19}}, "structure": {"cell": {"a": 9.961, "b": 5.938, "c": 8.087, "beta": 107.62}, "sites": [["Ca", "8f", 0.1562, 0.126, 0.1483], ["Ag", "8f", 0.1256, 0.3748, 0.485], ["Ge", "4e", 0, 0.7058, 0.25]], "relaxed_in": "r²SCAN", "starting_structure": "a calculated one from the Alexandria database"}, "ground_state": {"method": "r²SCAN", "program": "our DFT code", "energy_above_hull_meV_per_atom": 55, "magnetic_order": "none"}, "notes_on_the_results": {"notes": ["Within 1.5 eV of the Fermi level the density of states, per eV and atom and averaged over about 0.1 eV, is highest (0.86) at +1.35 eV. Within 1.5 eV of the Fermi level it is lowest (0.19) at −0.05 eV."]}, "run_times": {"this_property": ["Our DFT code, r²SCAN single point with density of states, 2 runs (10 atoms, 245 k-points, 1,521-point k-mesh for the density of states): 39 to 47 s each on 16 vCPUs (AMD EPYC).", "Of these, the runs added for the analysis of the shells (methods run: r²SCAN) used 13 vCPU-minutes.", "Of these, the runs added for the analysis of the Fermi level (methods run: r²SCAN) used 10 vCPU-minutes.", "A calculation may also rest on runs that weren't added for it."]}}